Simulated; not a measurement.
{"formula": "V3MoMn2", "space_group": "P4/mmm", "property": "optical response and colour of a metal", "method": {"name": "r²SCAN", "program": "dft", "known_error": "In our tests on 21 metals, its reflectance near 633 nm missed the measured one by 4 percentage points in the median, but by 19 to 28 in copper, TiN and AuAl₂, and in an earlier test by 38 in VN."}, "notes": ["The spectrum is that of independent particles, without local fields or spin–orbit coupling. The free electrons' damping isn't calculated, but taken as 0.1 eV. The transitions between bands are smeared by 0.1 eV, and their lifetimes, which would smooth peaks and dips, are left out.", "A reflectance is a flat surface's at normal incidence, and the colour is that of its mirror reflection in daylight. They and ε are means over polarisations. The film is free-standing and has that mean ε, and the sunlight is AM1.5G. The sphere is far smaller than the wavelength, and a value for a range is a mean over photon energy. The dip is the lowest clear local minimum from 390 to 750 nm, and its place is only rough.", "These are the figures of the magnetic order that is given, and can change much with that order. The plasma energy and colour can be far off if the moments are false.", "The lowest plasmon is taken as the first energy at which ε₁ rises through zero with an ε₂ under 2, or under 5 if that zero is sharp. The strongest peak of energy loss can lie far higher. Over 8 eV ε₁ often grazes zero, so the plasmon can be many eV wide, and another zero could have counted. Its energy hasn't been tested against measurement.", "The remaining notes are on the crystal's structure and ground state.", "r²SCAN can give a metal moments that are too large, or that the real one lacks, and can choose the wrong order.", "r²SCAN's large moments on V made several metals' volumes over 5% too large in our tests."], "structure": {"cell": {"a": 3.02, "c": 9.005}, "sites": [["V", "1a", 0, 0, 0], ["V", "2g", 0, 0, 0.3315], ["Mo", "1d", 0.5, 0.5, 0.5], ["Mn", "2h", 0.5, 0.5, 0.1616]], "relaxed_in": "r²SCAN", "starting_structure": "a calculated one from the Alexandria database"}, "values": {"unscreened_plasma_energy_of_free_electrons_eV": 3.61, "least_unscreened_plasma_energy_over_polarisations_eV": 1.43, "polarisation_of_plasmon_and_onset": "across c", "lowest_plasmon_eV": 12.37, "interband_onset_eV": null, "reflectance_percent": {"450 nm": 53, "550 nm": 57, "633 nm": 59, "650 nm": 60}, "permittivity_at_633_nm": {"ε1": 0.68, "ε2": 30}, "dip_in_reflectance": {"wavelength_nm": 480, "reflectance_percent": 53}, "interband_ε2": {"0.5 eV": 75, "0.75 eV": 42, "1 eV": 39, "1.25 eV": 44, "1.5 eV": 39, "2 eV": 29, "3 eV": 24, "5 eV": 12}, "colour_CIELAB": {"L*": 80, "a*": 1, "b*": 3, "C*": 4}, "sunlight_absorbed_by_an_opaque_piece_percent": 39, "daylight_through_a_10_nm_film_percent": 16, "width_of_hyperbolic_range_eV": 0.0, "absorption_of_a_small_sphere_in_water_um2_per_um3": {"400 to 700 nm": 10, "700 to 1350 nm": 3.5}, "mean_interband_ε2_from_800_to_2500_nm": 45}, "ground_state": {"method": "r²SCAN", "program": "dft", "energy_above_hull_meV_per_atom": 26, "magnetic_order": "antiferromagnetic"}, "notes_on_the_results": {"notes": ["The free electrons' plasma energy is 3.61 eV (4.3 across c and 1.4 along c). The plasmon is given for light polarised across c, where the crystal conducts best. That polarisation's ε₁ first rises through zero at 1.00 eV, but with an ε₂ of 34 that is too damped to count as a plasmon. The lowest zero that is sharp, or has little loss, is the plasmon at 12.37 eV.", "For light polarised across c, the ε₂ of the transitions between bands is already over 1 at 0.3 eV, the lowest energy that is looked at, so no onset is given. A clear window, in which it stays under 1 just above the plasmon, is looked for only where the plasmon lies under 5 eV.", "At 633 nm, by axis, ε is 1.6 + 28i across c and −1.2 + 32i along c. Depending on the polarisation, it reflects 58% across c and 62% along c, a contrast of 3 points by the unrounded values.", "The absorption of a small sphere of it in water has no strong, clear peak between 0.5 and 5 eV, but rises to 39 μm² per μm³ by 5 eV. The sphere's plasmon needs ε₁ near −3.5 and a small ε₂.", "From 0.3 eV, the lowest energy that is looked at, to 1.00 eV, ε₁ is negative for one polarisation and positive for another, and that is the widest of several such stretches. But to count as hyperbolic it has to be larger in size than ε₂ in both, and no such range is 0.05 eV wide. Within that stretch it comes nearest at 0.68 eV, where ε is −31 + 62i across c and 29 + 30i along c."]}, "run_times": {"this_property": ["r²SCAN single point with independent-particle optics (12 atoms, 512 k-points, 128-point k-mesh for the optics, 198 bands, k·p interpolation between the k-points, spin-polarised): 3.4 min on 16 vCPUs (Intel Xeon)."]}}